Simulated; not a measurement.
{"material": "amorphous SiO₂/largely crystalline HfO₂ with an oxide layer of 50% Ce and 50% Li", "family": "dipole layers between amorphous silica and largely crystalline hafnia", "design": {"dopant": "Li", "codopant": "Ce", "share": 50}, "added_cations_1e14_per_cm2": {"Ce": 3.63, "Li": 3.63}, "method": "Learned potentials made this structure. NEP89 quenched the two films, and PET-MAD relaxed them, and then, with every mass set to 25 u, melted the middle of the stack at 5000 K, held it at 3200 K for 4.5 ps, cooled it to 1400 K in 9 ps and then to 100 K, and relaxed it. r²SCAN at 500 eV (PAW, Γ point, dipole correction) then relaxed it for up to 12 steps, towards 0.12 eV/Å. Atoms tagged 0 stayed where the potentials put them, and those tagged 2 moved as one body. The undoped stacks' and crystalline oxides' values were calculated beforehand in the DFT code, with the same PAW files. A threshold shift is the vacuum step of a blank, which is the same stack with a layer of HfO₂, less this stack's.", "check_against_measurements": "This method missed its check: for six elements, differences between mean shifts were 0.32 V off, where 0.25 was allowed and predicting no change gives 0.44. That supports a large change's direction, and not its size. The other quantities are unchecked. No measured shift was compared for Ce. No measured shift was compared for Li.", "limits": "There is no silicon channel, gate metal or fixed charge, and the layer was put at the interface by hand. The potentials have no explicit long-range electrostatics. PET-MAD's energies favour large dipoles more than r²SCAN's do, so it probably exaggerates differences between layers. The slab's free faces can set its gap. The melt's height is fixed by an assumed volume for each oxide, which the added thickness mostly repeats.", "note": "This is one small glass. Its step scatters from glass to glass by 0.6 to 1.2 V, depending on the layer, so only the mean of many is a prediction. A state's shares are as the DFT code divides it among the atoms, and another division would give other shares.", "zero_of_the_shifts": "The blank only adds HfO₂ to HfO₂, which should shift nothing, yet its vacuum step lies 0.26 ± 0.05 V from that of the stack with no layer, for an unknown cause. So the zero of these shifts is unsure by about that much, and those from the blank were mostly more negative than the measured ones.", "threshold_shift_of_all_cells_V": {"mean": -0.729, "standard_error": 0.064, "cells": 121, "mean_from_the_stack_with_no_layer": -0.467}, "r2SCAN": {"vacuum_step_hafnia_less_silica_eV": -0.715, "slab_gap_eV": 1.364, "highest_filled_state_shares": {"O": 0.95, "Si": 0.0, "Hf": 0.05, "Ce": 0.0, "Li": 0.0}, "lowest_empty_state_shares": {"O": 0.04, "Si": 0.0, "Hf": 0.0, "Ce": 0.95, "Li": 0.0}, "threshold_shift_V": -0.68, "largest_force_left_eV_per_angstrom": 0.223, "dopants": {"Ce": {"effective_coordination_number": 4.86, "oxygen_bond_angstrom": 2.231, "share_of_its_oxygens_on_Si": 0.2, "share_of_its_oxygens_on_Hf": 0.85}, "Li": {"effective_coordination_number": 3.45, "oxygen_bond_angstrom": 1.922, "share_of_its_oxygens_on_Si": 0.07, "share_of_its_oxygens_on_Hf": 0.87}}, "Si_O_Si_bridges": 45, "oxygens_on_one_Si": 6, "O_O_bonds": 0}, "structure_from_the_learned_potentials": {"cell_angstrom": [10.5, 10.5, 29.0], "elements": "O O Si O Si O O O O O Si Si O O O O O O O Si O O Si O O O O O Si O O O O Si O Si O Si O O Si O O O Si O O O Si O Si Si Si Si Si O O O O O O O O O Si Si Si Si O Si O Si O O O Hf O O O O O O O Hf Hf O O O O O Hf Hf O O O O O O Hf Hf O O Hf O Hf O O Hf Hf O Hf Hf O O Hf O Hf O O Hf O O O O O O Hf O Hf O O Hf O O O Hf O Hf Hf O O Hf Hf O Ce O O Ce O O Li Ce Li O Ce O O O O Li Li O", "tags": "111011001000011111000100110010101011101010011011010000000011000001111111212212121112222111212211112111111221122112221222212122221122111211222112111111111111111111", "positions_angstrom": [[1.892, 3.651, 12.266], [10.207, 4.709, 9.738], [2.303, 0.443, 9.697], [2.556, 7.418, 8.929], [2.47, 2.172, 12.11], [10.25, 4.677, 17.372], [2.048, 0.667, 8.102], [3.734, 3.728, 6.168], [1.597, 9.538, 10.076], [0.396, 8.59, 7.884], [4.088, 7.032, 8.579], [5.14, 9.681, 7.05], [4.251, 5.845, 7.491], [2.341, 1.464, 13.541], [3.953, 8.428, 19.011], [7.66, 3.951, 12.577], [0.073, 7.387, 10.04], [0.713, 5.836, 11.915], [7.866, 5.01, 7.779], [4.957, 4.532, 6.853], [5.914, 10.472, 8.251], [8.223, 0.026, 9.5], [1.022, 4.642, 8.742], [4.654, 8.32, 7.789], [6.269, 1.632, 10.423], [6.465, 8.955, 10.508], [7.579, 8.41, 8.08], [7.849, 2.363, 8.519], [8.455, 2.546, 12.642], [9.134, 9.117, 6.008], [9.837, 2.718, 13.429], [1.551, 3.405, 7.83], [7.056, 4.354, 10.111], [1.189, 8.236, 9.232], [5.185, 0.057, 12.18], [10.095, 6.021, 10.744], [4.536, 8.053, 12.042], [7.139, 3.821, 8.599], [3.403, 5.75, 12.042], [9.204, 5.132, 5.636], [2.064, 5.036, 11.502], [6.347, 9.361, 5.974], [3.873, 10.435, 6.376], [2.197, 4.895, 9.863], [5.819, 9.084, 12.028], [7.524, 7.031, 5.893], [6.072, 5.905, 12.052], [1.732, 1.496, 10.799], [2.306, 0.413, 6.518], [3.908, 0.422, 9.92], [7.704, 5.474, 6.231], [7.001, 9.549, 9.074], [0.225, 5.644, 6.024], [2.143, 3.384, 6.288], [7.676, 8.526, 6.455], [5.615, 3.677, 8.07], [6.231, 4.824, 5.824], [2.024, 1.841, 5.785], [4.842, 6.557, 9.899], [8.742, 2.02, 11.128], [0.423, 7.21, 5.568], [0.58, 5.734, 7.618], [1.295, 9.807, 5.853], [1.266, 4.502, 5.459], [0.193, 8.676, 6.293], [4.7, 6.542, 11.51], [7.346, 5.088, 11.503], [7.809, 1.522, 9.918], [8.605, 6.114, 11.336], [8.008, 0.944, 14.907], [4.044, 2.339, 11.689], [4.877, 1.132, 11.027], [9.217, 6.897, 21.706], [8.726, 5.021, 14.981], [7.468, 9.649, 23.479], [5.72, 8.36, 23.1], [3.947, 0.389, 19.934], [2.222, 4.377, 21.516], [10.245, 7.718, 16.055], [3.972, 1.967, 23.538], [6.084, 2.571, 18.284], [8.345, 2.152, 15.997], [9.097, 2.477, 18.727], [9.224, 3.118, 23.104], [0.469, 0.533, 22.005], [5.726, 4.368, 21.519], [0.473, 1.967, 23.533], [2.369, 5.791, 17.768], [7.032, 0.117, 15.914], [1.597, 2.859, 18.719], [9.218, 8.361, 23.098], [10.37, 9.726, 15.904], [3.965, 9.651, 23.474], [7.469, 7.209, 23.526], [4.068, 5.661, 19.917], [3.57, 2.368, 16.408], [0.886, 8.278, 18.677], [7.112, 7.007, 15.982], [7.469, 5.778, 22.0], [7.46, 1.202, 17.799], [7.453, 0.244, 19.724], [5.387, 4.407, 14.903], [5.62, 9.475, 19.439], [0.527, 0.234, 19.854], [2.316, 9.532, 19.357], [3.967, 7.211, 23.526], [3.969, 4.406, 23.472], [2.362, 4.549, 19.413], [0.329, 1.49, 18.264], [0.465, 9.652, 23.47], [3.968, 5.78, 22.0], [6.968, 5.029, 15.916], [7.396, 5.412, 19.965], [7.474, 1.965, 23.541], [3.97, 0.533, 22.012], [0.471, 4.408, 23.467], [0.465, 6.571, 17.55], [5.723, 9.619, 21.521], [2.22, 6.899, 21.702], [5.724, 3.115, 23.106], [2.222, 1.647, 21.718], [5.534, 0.165, 17.851], [5.719, 6.893, 21.709], [0.503, 5.401, 19.835], [2.217, 9.623, 21.516], [9.222, 4.372, 21.516], [2.222, 3.119, 23.102], [5.723, 1.644, 21.724], [4.092, 1.671, 18.212], [7.481, 1.544, 13.499], [9.22, 1.648, 21.72], [7.471, 0.53, 22.013], [9.221, 6.775, 18.572], [9.203, 10.4, 14.536], [6.64, 8.751, 13.367], [2.218, 8.363, 23.095], [1.579, 4.8, 15.166], [5.728, 4.449, 19.159], [0.469, 5.782, 21.994], [7.474, 4.405, 23.474], [9.214, 9.622, 21.519], [9.122, 4.578, 19.126], [2.646, 0.836, 15.385], [0.47, 7.212, 23.522], [5.734, 8.688, 15.39], [4.173, 10.042, 15.122], [1.614, 9.6, 15.133], [10.326, 3.634, 15.293], [7.056, 8.253, 18.89], [4.114, 7.189, 15.339], [3.976, 6.721, 18.361], [3.624, 5.048, 15.745], [2.937, 8.47, 14.582], [0.644, 1.386, 16.212], [9.103, 8.852, 19.355], [5.168, 5.393, 17.47], [7.566, 4.6, 17.753], [2.402, 0.305, 17.803], [9.355, 10.375, 17.649], [8.864, 6.911, 15.014], [7.406, 6.686, 18.04], [4.009, 3.253, 19.41]]}, "structure_after_r2SCAN": {"cell_angstrom": [10.5, 10.5, 29.0], "elements": "O O Si O Si O O O O O Si Si O O O O O O O Si O O Si O O O O O Si O O O O Si O Si O Si O O Si O O O Si O O O Si O Si Si Si Si Si O O O O O O O O O Si Si Si Si O Si O Si O O O Hf O O O O O O O Hf Hf O O O O O Hf Hf O O O O O O Hf Hf O O Hf O Hf O O Hf Hf O Hf Hf O O Hf O Hf O O Hf O O O O O O Hf O Hf O O Hf O O O Hf O Hf Hf O O Hf Hf O Ce O O Ce O O Li Ce Li O Ce O O O O Li Li O", "tags": "111011001000011111000100110010101011101010011011010000000011000001111111212212121112222111212211112111111221122112221222212122221122111211222112111111111111111111", "positions_angstrom": [[2.075, 3.659, 12.332], [10.211, 4.697, 9.733], [2.342, 0.432, 9.693], [2.556, 7.418, 8.929], [2.613, 2.163, 12.076], [11.026, 4.086, 17.057], [2.048, 0.667, 8.102], [3.734, 3.728, 6.168], [1.604, 9.543, 10.07], [0.396, 8.59, 7.884], [4.088, 7.032, 8.579], [5.14, 9.681, 7.05], [4.251, 5.845, 7.491], [2.583, 1.454, 13.51], [4.775, 7.922, 18.587], [7.889, 3.848, 12.539], [0.106, 7.366, 10.062], [0.733, 5.768, 11.922], [7.866, 5.01, 7.779], [4.957, 4.532, 6.853], [5.914, 10.472, 8.251], [8.268, -0.015, 9.446], [1.022, 4.642, 8.742], [4.654, 8.32, 7.789], [6.374, 1.545, 10.447], [6.468, 8.945, 10.484], [7.579, 8.41, 8.08], [7.849, 2.363, 8.519], [8.741, 2.458, 12.486], [9.134, 9.117, 6.008], [10.194, 2.574, 13.125], [1.551, 3.405, 7.83], [7.079, 4.316, 10.118], [1.189, 8.236, 9.232], [5.238, 0.017, 12.19], [10.118, 5.999, 10.751], [4.698, 7.995, 12.154], [7.139, 3.821, 8.599], [3.438, 5.802, 12.017], [9.204, 5.132, 5.636], [2.118, 5.033, 11.508], [6.347, 9.361, 5.974], [3.873, 10.435, 6.376], [2.204, 4.868, 9.872], [5.954, 9.072, 12.046], [7.524, 7.031, 5.893], [6.11, 5.764, 12.059], [1.817, 1.525, 10.787], [2.306, 0.413, 6.518], [3.948, 0.369, 9.927], [7.704, 5.474, 6.231], [7.001, 9.549, 9.074], [0.225, 5.644, 6.024], [2.143, 3.384, 6.288], [7.676, 8.526, 6.455], [5.615, 3.677, 8.07], [6.231, 4.824, 5.824], [2.024, 1.841, 5.785], [4.872, 6.592, 9.904], [8.923, 2.036, 10.938], [0.423, 7.21, 5.568], [0.58, 5.734, 7.618], [1.295, 9.807, 5.853], [1.266, 4.502, 5.459], [0.193, 8.676, 6.293], [4.794, 6.515, 11.513], [7.425, 4.997, 11.518], [7.884, 1.482, 9.865], [8.632, 6.085, 11.349], [8.659, 0.606, 14.566], [4.168, 2.343, 11.605], [4.957, 1.074, 11.007], [10.008, 6.317, 21.34], [9.398, 4.648, 14.791], [8.258, 9.069, 23.113], [6.511, 7.78, 22.734], [4.731, -0.15, 19.552], [3.012, 3.797, 21.15], [10.779, 7.41, 15.716], [4.762, 1.387, 23.172], [6.825, 2.069, 17.903], [9.073, 1.753, 15.683], [9.826, 1.973, 18.41], [10.014, 2.538, 22.738], [1.26, -0.047, 21.639], [6.516, 3.788, 21.153], [1.264, 1.387, 23.167], [3.142, 5.288, 17.452], [7.821, -0.325, 15.603], [2.329, 2.315, 18.455], [10.009, 7.781, 22.732], [10.969, 9.367, 15.441], [4.755, 9.071, 23.108], [8.259, 6.629, 23.16], [4.849, 5.125, 19.559], [4.206, 1.973, 16.13], [1.726, 7.734, 18.156], [7.702, 6.599, 15.639], [8.26, 5.198, 21.634], [8.236, 0.719, 17.488], [8.194, -0.245, 19.382], [5.953, 4.022, 14.61], [6.437, 8.961, 19.088], [1.309, -0.369, 19.478], [3.107, 8.985, 18.939], [4.757, 6.631, 23.16], [4.76, 3.826, 23.106], [3.111, 4.019, 19.075], [1.046, 0.982, 17.978], [1.256, 9.072, 23.104], [4.758, 5.2, 21.634], [7.555, 4.628, 15.64], [8.172, 4.921, 19.598], [8.264, 1.385, 23.175], [4.76, -0.047, 21.646], [1.262, 3.828, 23.101], [1.259, 6.007, 16.906], [6.514, 9.039, 21.155], [3.011, 6.319, 21.336], [6.514, 2.535, 22.74], [3.013, 1.067, 21.352], [6.296, -0.376, 17.471], [6.51, 6.313, 21.343], [1.265, 4.833, 19.524], [3.007, 9.043, 21.15], [10.012, 3.792, 21.15], [3.013, 2.539, 22.736], [6.513, 1.064, 21.358], [4.864, 1.165, 17.858], [7.908, 1.322, 13.318], [10.011, 1.067, 21.354], [8.262, -0.05, 21.647], [10.061, 6.218, 18.141], [9.863, 10.149, 14.042], [6.951, 8.713, 13.226], [3.009, 7.783, 22.729], [1.956, 5.007, 15.122], [6.488, 3.936, 18.81], [1.259, 5.202, 21.628], [8.264, 3.825, 23.108], [10.004, 9.042, 21.153], [9.908, 4.077, 18.799], [3.238, 0.459, 15.149], [1.26, 6.632, 23.156], [6.31, 8.357, 15.341], [4.782, 9.69, 14.893], [2.229, 9.236, 14.693], [10.969, 3.28, 14.981], [7.904, 7.776, 18.509], [4.677, 6.822, 15.142], [4.737, 6.196, 18.043], [4.227, 4.74, 15.424], [3.597, 8.115, 14.13], [1.292, 0.931, 15.946], [9.996, 8.261, 18.916], [5.904, 4.911, 17.12], [8.31, 4.124, 17.399], [3.171, -0.195, 17.407], [10.092, 9.888, 17.315], [9.444, 6.535, 14.733], [8.214, 6.15, 17.788], [4.774, 2.731, 19.052]]}, "run_times": ["melt and quench of 2 cells with the learned potential PET-MAD, 64 runs (162 atoms): 2,129 to 5,358 s each on 4 vCPUs (AMD EPYC, Intel Xeon).", "r²SCAN relaxation, 128 runs (162 atoms): 332 to 5,263 s each on 16 vCPUs (AMD EPYC, Intel Xeon).", "HSE06 single point, 4 runs (162 atoms): 456 to 1,578 s each on 16 vCPUs (AMD EPYC, Intel Xeon)."]}